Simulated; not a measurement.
{"formula": "Mg4Te3S", "space_group": "Pmn2_1", "property": "electric field gradients and quadrupole couplings", "method": {"name": "r²SCAN+rVV10", "program": "dft", "known_error": "In our tests on 74 crystals, 83 quadrupole couplings of various elements lay typically 10% from the measured ones, and within 25% four times in five, though small ones can be far off."}, "notes": ["The gradients are for atoms at rest. Vzz is the tensor's principal value of largest size. A coupling is the size of eQVzz/h, for the isotope's tabulated quadrupole moment Q (Stone, IAEA, INDC(NDS)-0833, 2021). A site's number counts its element's sites in the structure's order.", "Spin–orbit coupling is left out, which can move the gradients at and beside Te. In our tests it moved some heavy elements' by next to nothing, and Bi's in Bi₂Se₃ by over half.", "The remaining notes are on the crystal's structure and ground state.", "The gap in r²SCAN+rVV10 is typically 20 to 30% too narrow, by our tests.", "With spin–orbit coupling a gap in r²SCAN+rVV10 is usually too narrow, so it needn't be nearer the real one than the gap without."], "caution": "Some of these results are doubtful; see the notes after them.", "values": {"sites": {"Mg1": {"Vzz_1e21_V_per_m2": -0.62, "asymmetry": 0.02, "Vzz_axis": "towards a neighbouring S", "isotope": "25Mg", "quadrupole_coupling_size_MHz": 2.99, "highest_NQR_line_MHz": 0.897}, "Mg2": {"Vzz_1e21_V_per_m2": -0.59, "asymmetry": 0.28, "Vzz_axis": "along c (towards a neighbouring S)", "isotope": "25Mg", "quadrupole_coupling_size_MHz": 2.83, "highest_NQR_line_MHz": 0.837}, "Mg3": {"Vzz_1e21_V_per_m2": -0.58, "asymmetry": 0.33, "Vzz_axis": "towards a neighbouring S", "isotope": "25Mg", "quadrupole_coupling_size_MHz": 2.77, "highest_NQR_line_MHz": 0.815}, "Te1": {"Vzz_1e21_V_per_m2": -4.16, "asymmetry": 0.9}, "Te2": {"Vzz_1e21_V_per_m2": -3.2, "asymmetry": 0.5}, "S": {"Vzz_1e21_V_per_m2": 0.43, "asymmetry": 0.74, "isotope": "33S", "quadrupole_coupling_size_MHz": 0.718, "highest_NQR_line_MHz": 0.39}}}, "structure": {"cell": {"a": 8.837, "b": 7.648, "c": 7.172}, "sites": [["Mg", "2a", 0, 0.1335, 0], ["Mg", "2a", 0, 0.8259, 0.4546], ["Mg", "4b", 0.2308, 0.6783, 0.0009], ["Te", "2a", 0, 0.1581, 0.6114], ["Te", "4b", 0.2481, 0.3301, 0.1127], ["S", "2a", 0, 0.8285, 0.1112]], "relaxed_in": "r²SCAN+rVV10", "starting_structure": "a calculated one from the Alexandria database"}, "ground_state": {"method": "r²SCAN+rVV10", "program": "dft", "energy_above_hull_meV_per_atom": 28, "magnetic_order": "none"}, "notes_on_the_results": {"notes": ["Where the asymmetry is near 1, Vzz's sign and axis say little.", "The remaining notes are on the crystal's structure and ground state.", "Learned potentials relaxed some other structures of this formula and put them higher, and DFT didn't calculate them, so one may still be lower."]}, "run_times": {"this_property": ["r²SCAN+rVV10 single point with electric field gradients (16 atoms, 96 k-points): 11 s on 16 vCPUs (AMD EPYC)."]}}